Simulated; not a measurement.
{"material": "CoSn₂ on 6H-SiC(000-1)", "family": "contacts to silicon carbide", "design": {"semiconductor": "6H-SiC", "face": "(000-1)", "contact": "CoSn2"}, "name": "CoSn₂ on 6H-SiC(000-1)", "semiconductor": "6H-SiC", "semiconductor_face": "(000-1)", "contact": "CoSn2", "contact_structure": "relaxed from COD 1524261", "contact_space_group": "I4/mcm", "spin": "none, so any magnetic order is left out", "terminating_element": null, "segregated_element": null, "method": "Periodic cells of alternating semiconductor and contact, each with two interfaces and its own orientation of the contact, which takes the strain. The learned potential PET-MAD chose each cell's endings and arrangement. Our DFT code then relaxed all but the semiconductor's middle in r²SCAN (PAW, 480 eV). A barrier joins r²SCAN's Fermi level to the bulk's HSE06 band edges through the electrostatic potential in that middle, with spin–orbit coupling in the valence edge. It is the named face's, and the interface energy is the mean of that face's and the opposite one's. The interface energy is against the bulk semiconductor and the strained contact, whose strain energy is the learned potential's, at the chemical potentials given, which are in the middle of any range that is left free, and against the pure element for any added atoms. That with no reservoir has each cell at the potentials that favour it least, of those that the two crystals allow. A relaxation has settled once its forces are under 0.12 eV/Å and the next step promises under 0.03 eV, or once they are under 0.35 eV/Å and two steps have gained under 0.03 eV.", "check_against_measurements": {"summary": "This method failed its comparison with measurements on such contacts. Against 8 published barriers of cleanly laid or reacted contacts on bare 6H-SiC, it was 0.39 eV off (root mean square), and 0.18 eV too high on average. Seven more, on oxygen-covered 3C-SiC, were 0.71 eV too low. Over all 15, the difference between two contacts was 0.51 eV off, which is worse than the 0.41 eV of predicting none, and had the right sign in only 12 of 23 pairs that differ by 0.2 eV or more. Most compounds, and interface energies, are unchecked. The calculated gaps are 0.11 to 0.14 eV under the measured ones in Hara's thesis (Kyoto University). So these values are this method's, and aren't known to be a real contact's.", "properties": {}}, "notes": ["with one cell, the barrier is that of the arrangement found, and another search could give a different one", "on this polar face the barrier is rough, as the potential's slope in the semiconductor's middle is followed in a straight line to the face", "every interface is clean and at 0 K; the search lets the outer 3 to 4 Å of each crystal mix, which for a reactive metal can take up most or all of the contact, as that may be only 11 Å thick", "the search is short and can miss the lowest arrangement, and the barriers have no image lowering or band bending", "the k-mesh is shifted to leave out the zone's centre, so states at a band's very edge aren't sampled; a negative barrier means that the Fermi level lies in the band, and its size is rough", "VASP supplied the band edges' small steps from the k-mesh to the true extrema, and the spin–orbit shift", "the search could add or remove outer atoms, so the element that meets the contact needn't be the one that usually ends this face"], "electron_barrier_eV": 1.4, "hole_barrier_eV": 1.51, "hse06_band_gap_eV": 2.91, "interface_energy_J_per_m2": 1.24, "interface_energy_with_no_reservoir_J_per_m2": 1.49, "values_are": "means over the cells", "cells_without_a_result": 0, "barrier_standard_error_eV": 0.27, "barrier_standard_error_is": "from the 0.27 eV by which such a contact's cells usually scatter", "chemical_potentials_against_the_elements_eV": {"Si": -0.36, "C": -0.36, "Co": 0.03, "Sn": 0.03}, "cells": [{"contact_face": "(110)", "contact_strains_percent": [3.4, -1.9], "area_angstrom2": 24.6, "formula": "C27Co10Si29Sn12", "electron_barrier_eV": 1.4, "hole_barrier_eV": 1.51, "interface_energy_J_per_m2": 1.24, "rough_electron_barrier_at_the_opposite_face_eV": 1.33, "k_mesh": [6, 6, 1], "largest_force_eV_per_angstrom": 0.043, "relaxation_settled": true, "thickest_mixed_layer_angstrom": 0.0, "contact_atoms": 22, "contact_atoms_over_3.6_angstrom_from_the_semiconductors": 14, "structure_from_the_learned_potential": {"lattice_angstrom": [[4.615, 2.664, 0.0], [-4.615, 2.664, 0.0], [-0.736, -1.737, 39.146]], "species": ["Sn", "Sn", "Sn", "Co", "Co", "Co", "Si", "Si", "Si", "C", "C", "C", "Si", "Si", "Si", "C", "C", "C", "Si", "Si", "Si", "C", "C", "C", "Si", "Si", "Si", "C", "C", "C", "Si", "Si", "Si", "C", "C", "C", "Si", "Si", "Si", "C", "C", "C", "Si", "Si", "Si", "C", "C", "C", "Si", "Si", "Si", "C", "C", "C", "Si", "Si", "Si", "C", "C", "C", "Si", "Si", "Sn", "Co", "Co", "Co", "Sn", "Sn", "Sn", "Co", "Co", "Sn", "Sn", "Sn", "Sn", "Co", "Co", "Sn"], "cartesian_positions_angstrom": [[-3.902, 2.692, -14.541], [2.27, 2.552, -14.532], [-0.794, 2.656, -12.905], [1.532, 3.994, -12.646], [3.777, 2.616, -12.478], [1.415, 1.254, -12.096], [1.517, 4.397, -10.46], [3.103, 1.817, -10.415], [-0.001, 1.756, -10.326], [-3.056, 3.532, -9.82], [-0.015, 3.54, -9.74], [-1.545, 0.898, -9.726], [-3.07, 3.554, -7.895], [-0.004, 3.553, -7.866], [3.074, 3.556, -7.856], [-4.606, 2.669, -7.254], [1.537, 2.66, -7.252], [-1.544, 2.67, -7.245], [-1.54, 2.668, -5.35], [0.006, 0.002, -5.355], [1.539, 2.661, -5.354], [1.539, 0.889, -4.716], [-1.537, 0.888, -4.724], [0.001, 3.553, -4.722], [1.538, 0.888, -2.831], [-1.538, 0.888, -2.831], [0.0, 3.553, -2.831], [0.0, 1.776, -2.204], [1.538, 4.441, -2.204], [-1.538, 4.441, -2.204], [0.0, 1.776, -0.317], [1.538, 4.441, -0.317], [-1.538, 4.441, -0.317], [-1.538, 2.664, 0.307], [0.0, 0.0, 0.307], [1.538, 2.664, 0.307], [-1.538, 2.664, 2.2], [0.0, 0.0, 2.2], [1.538, 2.664, 2.2], [0.0, 1.776, 2.831], [1.538, 4.441, 2.831], [-1.538, 4.441, 2.831], [0.002, 1.775, 4.72], [1.538, 4.439, 4.72], [-1.538, 4.437, 4.72], [1.538, 0.885, 5.352], [-1.538, 0.886, 5.341], [0.0, 3.55, 5.352], [-1.539, 0.884, 7.225], [1.538, 0.884, 7.243], [-0.001, 3.548, 7.243], [1.546, 2.665, 7.86], [-1.539, 2.65, 7.863], [-0.009, -0.0, 7.862], [1.578, 2.683, 9.757], [-1.538, 2.616, 9.762], [-0.038, 0.017, 9.761], [1.537, 0.887, 10.326], [0.002, 3.546, 10.327], [-1.538, 0.883, 10.474], [1.534, 0.898, 12.153], [0.009, 3.543, 12.154], [-1.535, 0.887, 13.032], [-1.536, 3.57, 13.671], [-3.827, 2.211, 13.672], [0.758, 2.212, 13.709], [-3.063, 3.533, 15.826], [-0.01, 3.572, 15.826], [-1.537, 0.886, 17.271], [-1.535, 3.551, 18.039], [-3.842, 2.219, 18.042], [0.77, 2.218, 18.764], [3.841, 2.231, 20.226], [-2.302, 2.205, 20.225], [0.768, 2.215, 21.714], [-3.845, 2.218, 22.453], [-1.538, 3.547, 22.424], [-1.542, 0.882, 23.208]]}, "structure_relaxed_in_r2scan": {"lattice_angstrom": [[4.615, 2.664, 0.0], [-4.615, 2.664, 0.0], [-0.738, -1.698, 39.168]], "species": ["Sn", "Sn", "Sn", "Co", "Co", "Co", "Si", "Si", "Si", "C", "C", "C", "Si", "Si", "Si", "C", "C", "C", "Si", "Si", "Si", "C", "C", "C", "Si", "Si", "Si", "C", "C", "C", "Si", "Si", "Si", "C", "C", "C", "Si", "Si", "Si", "C", "C", "C", "Si", "Si", "Si", "C", "C", "C", "Si", "Si", "Si", "C", "C", "C", "Si", "Si", "Si", "C", "C", "C", "Si", "Si", "Sn", "Co", "Co", "Co", "Sn", "Sn", "Sn", "Co", "Co", "Sn", "Sn", "Sn", "Sn", "Co", "Co", "Sn"], "cartesian_positions_angstrom": [[-3.892, 2.629, -14.549], [2.258, 2.522, -14.545], [-0.812, 2.62, -12.904], [1.533, 3.946, -12.639], [3.762, 2.561, -12.496], [1.396, 1.206, -12.094], [1.52, 4.399, -10.471], [3.105, 1.836, -10.417], [-0.004, 1.78, -10.319], [-3.055, 3.544, -9.823], [-0.015, 3.557, -9.734], [-1.543, 0.915, -9.718], [-3.067, 3.562, -7.894], [-0.004, 3.565, -7.862], [3.078, 3.567, -7.852], [-4.605, 2.68, -7.249], [1.539, 2.667, -7.25], [-1.542, 2.68, -7.238], [-1.541, 2.673, -5.348], [0.007, 0.007, -5.352], [1.539, 2.665, -5.352], [1.539, 0.893, -4.714], [-1.537, 0.892, -4.723], [0.002, 3.558, -4.722], [1.538, 0.888, -2.831], [-1.538, 0.888, -2.831], [0.0, 3.553, -2.831], [0.0, 1.776, -2.204], [1.538, 4.441, -2.204], [-1.538, 4.441, -2.204], [0.0, 1.776, -0.317], [1.538, 4.441, -0.317], [-1.538, 4.441, -0.317], [-1.538, 2.664, 0.307], [0.0, 0.0, 0.307], [1.538, 2.664, 0.307], [-1.538, 2.664, 2.2], [0.0, 0.0, 2.2], [1.538, 2.664, 2.2], [0.0, 1.776, 2.831], [1.538, 4.441, 2.831], [-1.538, 4.441, 2.831], [0.0, 1.776, 4.72], [1.538, 4.44, 4.72], [-1.538, 4.439, 4.72], [1.538, 0.887, 5.349], [-1.538, 0.887, 5.34], [0.0, 3.551, 5.349], [-1.538, 0.886, 7.223], [1.539, 0.886, 7.24], [0.0, 3.551, 7.24], [1.547, 2.667, 7.858], [-1.538, 2.653, 7.86], [-0.008, 0.002, 7.86], [1.574, 2.683, 9.753], [-1.538, 2.622, 9.758], [-0.034, 0.018, 9.758], [1.538, 0.889, 10.324], [0.003, 3.548, 10.324], [-1.538, 0.885, 10.463], [1.541, 0.885, 12.149], [0.001, 3.549, 12.149], [-1.537, 0.884, 12.972], [-1.537, 3.54, 13.679], [-3.851, 2.221, 13.679], [0.778, 2.221, 13.698], [-3.064, 3.53, 15.813], [-0.009, 3.568, 15.813], [-1.538, 0.885, 17.305], [-1.537, 3.548, 18.025], [-3.846, 2.216, 18.032], [0.771, 2.214, 18.754], [3.845, 2.223, 20.24], [-2.307, 2.204, 20.238], [0.77, 2.215, 21.722], [-3.843, 2.213, 22.437], [-1.54, 3.543, 22.43], [-1.538, 0.878, 23.24]]}}], "notes_on_the_results": {"notes": ["the search could add or remove atoms at the chemical potentials given, as if from a reservoir, and the interface energy includes what that gained; had the two crystals been their only source, with pure elements left over, the same cells would give 1.49 J/m², or less if those elements reacted in turn"]}, "run_times": ["structure search with the learned potential PET-MAD, 4 runs (78 to 151 atoms): 303 to 798 s each on 16 vCPUs (AMD EPYC).", "r²SCAN relaxation in our DFT code (78 atoms): 77 s on 16 vCPUs (Intel Xeon).", "r²SCAN single point in our DFT code (78 atoms): 330 s on 16 vCPUs (Intel Xeon)."]}